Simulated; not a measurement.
{"formula": "TlNiPuCl6", "space_group": "P-31c", "property": "magnetic ordering temperature, exchange couplings and magnons", "method": {"name": "r²SCAN+U (U = 2.4 eV on Ni and 1 eV on Pu) fit to collinear orders' energies, with a classical Monte Carlo", "program": "The DFT code and UppASD 6.0.2", "known_error": "On oxides and fluorides with a U it was mostly too low, and came within a quarter of the measured ordering temperature for 7 of 9 in our first test but only 1 of 11 in a second, where it gave 0.1 to 2 times the measured one, and it was far too high for a ferromagnetic iodide."}, "notes": ["These values belong to the calculated collinear order, which may well not be the real one, and another order would have others.", "The couplings are from the energies of collinear orders, with the relaxed crystal held. 10 runs were made, in cells of up to 36 atoms. The k-meshes have 8 to 32 points. The order's distortion, which is averaged out of the structure, is left out of these runs too. It lowers the calculated order, so the model can understate that order's stability and its ordering temperature.", "The Curie–Weiss temperature is much rougher than an ordering temperature, and can have the wrong sign where couplings compete.", "With a U the couplings and magnons may still be too strong. Classical spins order too low, which can hide that in the temperature.", "The remaining notes are on the crystal's structure and ground state.", "In our tests on five chlorides and bromides, the gap in r²SCAN with a U was up to 1.5 eV too narrow.", "With spin–orbit coupling a gap in r²SCAN+U is usually too narrow, so it needn't be nearer the real one than the gap without.", "r²SCAN+U can choose the wrong magnetic order, or give one to a crystal that really has none."], "caution": "Some of these results are doubtful; see the notes after them.", "structure": {"cell": {"a": 6.763, "c": 13.82}, "sites": [["Tl", "2b", 0, 0, 0], ["Ni", "2c", "1/3", "2/3", 0.25], ["Pu", "2d", "2/3", "1/3", 0.25], ["Cl", "12i", 0.0337, 0.3832, 0.1465]], "relaxed_in": "r²SCAN+U (U = 2.4 eV on Ni and 1 eV on Pu)", "starting_structure": "a calculated one from the Alexandria database"}, "values": {"neel_temperature_K": null}, "ground_state": {"method": "r²SCAN+U", "program": "dft", "energy_above_hull_meV_per_atom": 56, "magnetic_order": "antiferromagnetic", "kind_of_order_is_decided_in_this_method": false}, "notes_on_the_results": {"notes": ["Because of the f moments of Pu, none of the figures below is given as a value.", "They are fitted to E = −Σ J e·e over pairs of unit vectors, so a positive J favours parallel spins. There are 5 couplings, out to 7.8 Å, which take in those of longer bonds. Of the couplings, 2 are too small to tell from none, and taken as none. The fit misses the energies by 0.10 meV per spin, where those energies span 6.6 meV per spin. So large a misfit could hide weak couplings that matter, so the results are rough. The spins are Ni 2.0 and Pu 5.0 μB, by the orders' net moments. Spin–orbit coupling is left out, and the functional describes the f moments of Pu badly, so what follows may be far from the truth.", "The chief couplings in meV, each with the first atom's number of such neighbours and how their spins lie: Ni–Pu −2.09 (3 at 3.90 Å, opposed), −0.07 (3 at 7.81 Å, opposed); Ni–Ni −0.49 (6 at 6.76 Å, parallel).", "All of one atom's couplings add up to: Ni +3.58, Pu +6.50 meV. In such a sum each counts as positive where it favours this order. In the model, parallel spins lie 6.5 meV per spin above this order, with the structure held.", "In the model this order is stable against every small turn, so no spiral, canting or other order lies lower.", "In a classical Monte Carlo (UppASD) it orders at 5.3 K, against 20 K in mean field. In one direction its order has next to no stiffness, since its layers or chains are hardly coupled or since couplings cancel, and a lone layer or chain of such spins never quite orders. So the Monte Carlo's figure is only an estimate: the temperature at which the order spreads across the finite sample that was simulated, or across one of its layers. Whether and where the real crystal orders would depend on its anisotropy and on quantum fluctuations, which are left out. The Curie–Weiss temperature is −19 K for these classical spins.", "Magnons, by UppASD's linear spin-wave theory without anisotropy: their band is 3.9 meV wide, and a softer mode lies below the long waves, so no speed is given for them.", "With the same couplings, quantum spins that all had one S would have mean-field and Curie–Weiss temperatures (S + 1)/S times as large as these classical ones. But the model's moments differ in size, and if the real spins do too, no such factor holds.", "The remaining notes are on the crystal's structure and ground state.", "The ground state's moments on plutonium are the spins alone, without the orbital moments that spin–orbit coupling brings. The real moments on plutonium, and their order, may be quite different, or they may vanish.", "The magnetic order is undecided, since the lowest states are too close to rank with confidence.", "An order of the f orbitals shifts atoms by up to 0.02 Å, which is averaged out in the structure that is given."]}, "run_times": {"this_property": ["r²SCAN+U single point, 4 runs (18 atoms, 32 k-points, spin-polarised): 3.2 to 5.3 min each on 4 vCPUs (Intel Xeon), summing to 17 min.", "r²SCAN+U single point, 6 runs (36 atoms, 8 k-points, spin-polarised): 3.4 to 24 min each on 16 vCPUs (Intel Xeon), summing to 85 min.", "UppASD, classical Heisenberg Monte Carlo temperature scan with the model's ground state and spin waves (4 spins and 18 couplings per cell, supercells of some thousands of spins): 24 s on 16 vCPUs (AMD EPYC).", "Together these used 24 vCPU-hours."]}}